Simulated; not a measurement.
{"formula": "AgVP2Se6", "space_group": "P1", "property": "phonon spectrum", "method": {"name": "harmonic phonons by finite displacements in r²SCAN+rVV10", "program": "The DFT code for the forces and phonopy 4.13 for the interpolation, with our own scripts for the force constants and sums", "known_error": "In our tests of r²SCAN on magnetic insulators, mostly with a U, the highest optical frequency at Γ, without any longitudinal shift, was typically 1% from the measured one and at worst 35% (17 crystals), and the entropy, which lacks the spins' part, up to 22% too low (4)."}, "notes": ["The force constants are from frozen waves at 8 distinct wavevectors, on a superlattice that is at least 12 Å across.", "The LO–TO splitting is from Born charges and ε∞ found by perturbation theory with PBEsol+U, on the crystal as relaxed in PBEsol+U, with a U of 2.4 eV on V, so the longitudinal modes and the highest frequency are less sure than the rest.", "The sums over the modes are given whether or not the crystal survives to each temperature, and leave out anharmonicity, thermal expansion and the spins' part.", "An instability between the calculated wavevectors could be missed, as could a weak one to a uniform strain.", "The Debye temperature is that of a Debye spectrum with the same mean frequency, and can lie far from the usual one, which rests on the sound waves.", "The dispersion's lines are in the reciprocal axes of the conventional cell, and run from Γ up to the wave that doubles the primitive cell. A point with * is interpolated, which is least sure for the lowest branches, and can make a real mode imaginary. At ζ = 0 the longitudinal modes have their shift for that direction.", "Wavevectors q are in the reciprocal axes of the conventional cell.", "The remaining notes are on the crystal's structure and ground state.", "Without a U, the gap in r²SCAN+rVV10 of a compound with moments on an open d shell can be several times too narrow.", "r²SCAN+rVV10 can choose the wrong magnetic order, or give one to a crystal that really has none."], "caution": "Some of these results are doubtful; see the notes after them.", "structure": {"cell": {"a": 6.313, "b": 6.318, "c": 7.022, "alpha": 81.91, "beta": 73.29, "gamma": 60.95}, "sites": [["Ag", "1a", 0, 0, 0], ["V", "1a", 0.6994, 0.7005, 0.9998], ["P", "1a", 0.3044, 0.3454, 0.1645], ["P", "1a", 0.3992, 0.3553, 0.8364], ["Se", "1a", 0.08, 0.3854, 0.7493], ["Se", "1a", 0.3068, 0.9992, 0.2553], ["Se", "1a", 0.4654, 0.6709, 0.7554], ["Se", "1a", 0.5928, 0.3883, 0.2455], ["Se", "1a", 0.7404, 0.0046, 0.7371], ["Se", "1a", 0.9214, 0.657, 0.2596]], "relaxed_in": "r²SCAN+rVV10", "starting_structure": "a measured one from the Crystallography Open Database"}, "values": {"has_imaginary_modes": false, "highest_frequency_cm-1": 498, "optical_frequencies_at_gamma_cm-1": [42, 48, 56, 76, 81, 100, 112, 120, 125, 129, 133, 140, 145, 148, 162, 163, 164, 208, 231, 236, 255, 315, 419, 424, 440, 446, 498], "frequencies_at_zone_boundary_cm-1": {"q = (0, 0, 1/2)": [20, 21, 37, 49, 51, 57, 74, 81, 101, 111, 119, 122, 130, 134, 140, 146, 147, 156, 163, 164, 209, 231, 236, 256, 317, 419, 425, 440, 446, 497], "q = (1/2, 1/2, 1/2)": [30, 43, 47, 56, 59, 84, 86, 98, 102, 106, 107, 113, 122, 127, 135, 141, 150, 153, 164, 166, 207, 236, 238, 254, 310, 426, 433, 450, 452, 497], "q = (1/2, 1/2, 0)": [30, 45, 46, 56, 57, 86, 88, 100, 103, 107, 109, 113, 122, 124, 134, 143, 149, 156, 163, 167, 206, 236, 237, 254, 309, 423, 437, 447, 455, 496], "q = (0, 1/2, 1/2)": [32, 42, 47, 55, 64, 76, 87, 98, 101, 104, 109, 117, 123, 126, 139, 140, 152, 154, 161, 167, 209, 232, 241, 250, 307, 428, 430, 447, 456, 497], "q = (1/2, 0, 1/2)": [32, 42, 49, 52, 60, 80, 86, 96, 102, 105, 110, 115, 122, 130, 139, 140, 151, 155, 159, 165, 208, 232, 242, 250, 307, 426, 431, 449, 453, 498], "q = (0, 1/2, 0)": [33, 40, 48, 50, 58, 78, 89, 99, 103, 106, 108, 117, 124, 128, 140, 143, 149, 154, 160, 164, 207, 232, 244, 251, 306, 426, 430, 450, 453, 498], "q = (1/2, 0, 0)": [33, 41, 48, 50, 59, 78, 90, 98, 103, 107, 109, 118, 122, 126, 138, 142, 150, 154, 161, 167, 207, 231, 244, 251, 306, 426, 430, 448, 456, 496]}, "dispersion_cm-1": {"(ζ, 0, 0)": {"ζ = 0": [0, 0, 0, 42, 48, 58, 76, 81, 100, 112, 121, 127, 130, 133, 140, 146, 148, 162, 163, 164, 208, 232, 239, 255, 315, 423, 424, 442, 447, 498], "ζ = 1/4*": [21, 31, 47, 48, 54, 67, 83, 88, 99, 108, 112, 124, 130, 132, 135, 141, 149, 159, 163, 166, 208, 231, 241, 254, 310, 425, 427, 445, 451, 497], "ζ = 1/2": [33, 41, 48, 50, 59, 78, 90, 98, 103, 107, 109, 118, 122, 126, 138, 142, 150, 154, 161, 167, 207, 231, 244, 251, 306, 426, 430, 448, 456, 496]}, "(0, ζ, 0)": {"ζ = 0": [0, 0, 0, 42, 48, 58, 76, 81, 100, 113, 120, 128, 130, 133, 140, 145, 148, 162, 163, 165, 208, 232, 240, 255, 315, 421, 426, 441, 448, 498], "ζ = 1/4*": [16, 31, 47, 50, 54, 68, 82, 87, 98, 108, 112, 125, 128, 133, 135, 143, 149, 159, 162, 164, 208, 232, 242, 254, 310, 424, 428, 446, 450, 498], "ζ = 1/2": [33, 40, 48, 50, 58, 78, 89, 99, 103, 106, 108, 117, 124, 128, 140, 143, 149, 154, 160, 164, 207, 232, 244, 251, 306, 426, 430, 450, 453, 498]}, "(0, 0, ζ)": {"ζ = 0": [0, 0, 0, 43, 48, 56, 76, 81, 100, 112, 120, 125, 129, 133, 140, 145, 148, 162, 163, 164, 208, 231, 236, 255, 317, 419, 424, 440, 446, 498], "ζ = 1/4*": [14, 15, 28, 45, 48, 57, 75, 81, 101, 112, 120, 123, 129, 133, 140, 146, 147, 159, 163, 164, 209, 231, 236, 256, 317, 419, 424, 440, 446, 497], "ζ = 1/2": [20, 21, 37, 49, 51, 57, 74, 81, 101, 111, 119, 122, 130, 134, 140, 146, 147, 156, 163, 164, 209, 231, 236, 256, 317, 419, 425, 440, 446, 497]}}, "density_of_states": {"bin_width_cm-1": 25, "percent_of_modes": [1, 10, 8, 11, 13, 14, 11, 0, 3, 7, 3, 0, 3, 0, 0, 0, 2, 9, 3, 3]}, "mean_frequency_cm-1": 186, "mean_frequency_by_element_cm-1": {"Ag": 52, "V": 213, "P": 374, "Se": 141}, "debye_temperature_of_the_mean_frequency_K": 356, "widest_gap_cm-1": 102, "branch_groups": [{"branches": 20, "range_cm-1": [0, 168], "kinetic_energy_percent": {"Se": 76, "Ag": 15}}, {"branches": 1, "range_cm-1": [206, 210], "kinetic_energy_percent": {"Se": 95}}, {"branches": 3, "range_cm-1": [231, 257], "kinetic_energy_percent": {"V": 72, "Se": 26}}, {"branches": 1, "range_cm-1": [306, 317], "kinetic_energy_percent": {"P": 54, "Se": 36, "V": 10}}, {"branches": 4, "range_cm-1": [419, 456], "kinetic_energy_percent": {"P": 83, "Se": 16}}, {"branches": 1, "range_cm-1": [496, 498], "kinetic_energy_percent": {"P": 96}}], "zero_point_energy_meV_per_atom": 34.5, "vibrational_free_energy_meV_per_atom": {"50 K": 33, "100 K": 28, "200 K": 7, "298 K": -25, "600 K": -165, "1000 K": -409}, "vibrational_entropy_J_per_K_mol_atoms": {"50 K": 5.7, "100 K": 14.1, "200 K": 26.8, "298 K": 35.5, "600 K": 52.1, "1000 K": 64.7}, "isochoric_heat_capacity_J_per_K_mol_atoms": {"50 K": 8.8, "100 K": 15.5, "200 K": 20.8, "298 K": 22.8, "600 K": 24.3, "1000 K": 24.7}, "isochoric_specific_heat_at_298_K_J_per_g_K": 0.328, "mean_on_site_force_constant_N_per_m": {"Ag": 22, "V": 150, "P": 288, "Se": 123}, "rms_displacement_along_one_axis_at_298_K_Å": {"Ag": 0.2, "V": 0.102, "P": 0.101, "Se": 0.115}, "rms_displacement_along_one_axis_at_0_K_Å": {"Ag": 0.06, "V": 0.045, "P": 0.047, "Se": 0.045}, "rms_displacement_by_axis_at_298_K_Å": {"Ag": {"a": 0.188, "b": 0.181, "c": 0.238}, "V": {"a": 0.094, "b": 0.093, "c": 0.117}, "P": {"a": 0.094, "b": 0.094, "c": 0.112}, "Se": {"a": 0.109, "b": 0.109, "c": 0.123}}}, "measured": ["Measured on VAg(PSe3)2 (C2): highest zone-centre phonon 511 cm⁻¹ (295 K, Raman scattering)."], "ground_state": {"method": "r²SCAN+rVV10", "program": "dft", "energy_above_hull_meV_per_atom": 0, "magnetic_order": "ferromagnetic", "kind_of_order_is_decided_in_this_method": false}, "notes_on_the_results": {"notes": ["The optical frequencies at Γ are without the shift of the longitudinal modes, which takes none above the highest.", "The zone's boundary is listed only where a wave doubles the cell. The softest mode there has 63% of its kinetic energy on Se and 22% on Ag, and moves the atoms mostly along b. Ag moves furthest.", "The displacements are rough, since they rest on long waves that slide layers, chains or molecules past one another.", "The forces are those of its calculated ferromagnetic order at 0 K.", "The remaining notes are on the crystal's structure and ground state.", "The crystal's relaxation began in space group C2 with 10 atoms in the primitive cell, and didn't keep that symmetry.", "The magnetic order is undecided, since an order that lay near or below parallel spins in rougher runs has no final run on this structure."]}, "run_times": {"this_property": ["r²SCAN+rVV10 single point, 280 runs (spin-polarised): from 49 s (10 atoms, 256 k-points) to 3.6 min (20 atoms, 128 k-points) on 16 vCPUs (AMD EPYC), summing to 8.6 h.", "PBEsol+U single point, 4 runs (spin-polarised): from 22 s (10 atoms, 180 k-points) to 2.5 min (40 atoms, 72 k-points) on 16 vCPUs (AMD EPYC), summing to 3.9 min.", "PBEsol+U search for the lowest filling of the orbitals (40 atoms, 6 k-points, spin-polarised, light settings): 2.2 min on 16 vCPUs (AMD EPYC).", "PBEsol+U relaxation, 2 runs (40 atoms, spin-polarised): 2.5 min (48 k-points, 2 steps) and 3.6 min (24 k-points, 9 steps) on 16 vCPUs (AMD EPYC).", "PBEsol+U single point with band energies, 3 runs (10 atoms, 180 k-points, spin-polarised): from 23 s (bands at 15 k-points) to 55 s (bands at 316 k-points) on 16 vCPUs (AMD EPYC), summing to 1.8 min.", "PBEsol+U DFPT permittivity and Born charges with their ground state (10 atoms, 180 k-points, 800-point k-mesh for the field's response in a reduced basis, spin-polarised): 33 min on 32 vCPUs (AMD EPYC).", "phonopy, phonon spectrum and thermal properties from given force constants (10 atoms): 3 s on 4 vCPUs (AMD EPYC).", "phonopy, phonon density of states from given force constants (10 atoms): 2 s on 4 vCPUs (AMD EPYC).", "phonopy, phonon dispersion from given force constants (10 atoms): 1 s on 4 vCPUs (AMD EPYC).", "Together these used 159 vCPU-hours."]}}